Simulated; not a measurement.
{"material": "Mo₀.₅W₀.₅Te₂ on MoSTe", "family": "stacked monolayers of transition-metal dichalcogenides", "design": {"first": "MoSTe", "second": "Mo0.5W0.5Te2"}, "what": "The band offsets of one monolayer on another. The barrier for an electron is the second sheet's conduction edge less the first's, and for a hole the first's valence edge less the second's. Where a sheet's two faces are of different elements, the one named last faces the other sheet. A polar sheet's free structure may be given either way up. No sheet's stability was tested. Structures are Cartesian, in Å.", "method": "Each free sheet is relaxed in r²SCAN+rVV10 within its structure type, after a rough relaxation in PBEsol. Its band edges against the vacuum are HSE06's, with r²SCAN's shift by spin–orbit coupling. A slightly strained common cell, relaxed in r²SCAN+rVV10, adds the dipole that joining makes. It stands for a twisted or incommensurate stack, on which the spacing and binding depend. The sheets' mixing of states and screening of each other are left out, as are excitons, and an alloy is one ordered cell. All is in VASP, without spin polarisation.", "check_against_measurements": {"summary": "Five measured barriers for electrons, all between dichalcogenides of Mo, W or Pt, were missed by 0.07 eV on average, and the difference between two that share a sheet by 0.13 eV, against 0.29 for predicting no change. Three are differences of excitons' energies that neglect their binding, so are probably too small (Baranowski 2017, Catanzaro 2023, Zhao 2024), one is converted from a valence offset (Li 2021, with Goryca 2019's gaps), and the only one from tunnelling spectra was missed by 0.26 eV (Zhang 2025). No polar sheet, no sheet of Zr, Hf or Pd, and no gap or binding energy was checked.", "properties": {"barrier for electrons": {"bar": "missed, with only five measured junctions and four independent changes, where it asks for six of each (their error in a change was 0.13 eV, against 0.29 for predicting none)", "least_change_taken_as_resolved": "0.3 eV"}}, "failed": {"barrier for holes": "an error in a change of 1.12 eV, against a bar of 0.35 and 1.07 for predicting no change, mostly through three doubtful measurements among nine"}}, "warnings": ["The telluride alloy is in its prismatic form. Grown crystals with over about 8% of W are distorted semimetals instead (Rhodes et al., arXiv:1610.02480)."], "caution": "Some of these results are doubtful; see the notes after them.", "first": {"name": "MoSTe", "formula": "MoTeS", "structure_type": "trigonal prisms, like MoS₂", "edges_against_the_facing_vacuum_eV": {"r2SCAN": {"valence": -4.525, "conduction": -3.407}, "HSE06": {"valence": -4.752, "conduction": -3.243}, "HSE06_with_spin_orbit_shift": {"valence": -4.738, "conduction": -3.248}}, "edges_in_this_cell's_zone": ["0.06 Å⁻¹ from Γ", "K"], "gap_eV": 1.49, "least_direct_gap_eV": 1.747, "vacuum_rise_from_far_to_facing_side_eV": -1.564, "before_relaxing": {"symbols": ["S", "Mo", "Te"], "cell": [[3.1571, 0.0, 0.0], [-1.57855, 2.734129, 0.0], [0.0, 0.0, 17.622371]], "positions": [[-0.0, 1.822753, 7.0], [0.0, 0.0, 8.576602], [-0.0, 1.822753, 10.622371]]}, "relaxed": {"symbols": ["S", "Mo", "Te"], "cell": [[3.353592, 0.0, 0.0], [-1.676796, 2.904296, 0.0], [0.0, 0.0, 17.358721]], "positions": [[-0.0, 1.936197, 7.0], [-0.0, 0.0, 8.468787], [-0.0, 1.936197, 10.358721]]}}, "second": {"name": "Mo0.5W0.5Te2", "formula": "MoWTe4", "structure_type": "trigonal prisms, with the metals ordered in a 2×2 cell", "edges_against_the_facing_vacuum_eV": {"r2SCAN": {"valence": -4.936, "conduction": -3.776}, "HSE06": {"valence": -5.115, "conduction": -3.632}, "HSE06_with_spin_orbit_shift": {"valence": -4.917, "conduction": -3.631}}, "edges_in_this_cell's_zone": ["K", "K"], "gap_eV": 1.286, "least_direct_gap_eV": 1.286, "vacuum_rise_from_far_to_facing_side_eV": 0.0, "before_relaxing": {"symbols": ["Te", "Mo", "Te", "Te", "Mo", "Te", "Te", "W", "Te", "Te", "W", "Te"], "cell": [[7.1788, 0.0, 0.0], [-3.5894, 6.217023, 0.0], [0.0, 0.0, 17.58497]], "positions": [[0.0, 2.072341, 7.0], [0.0, 0.0, 8.792485], [0.0, 2.072341, 10.58497], [-1.7947, 5.180853, 7.0], [-1.7947, 3.108512, 8.792485], [-1.7947, 5.180853, 10.58497], [3.5894, 2.072341, 7.0], [3.5894, 0.0, 8.792485], [3.5894, 2.072341, 10.58497], [1.7947, 5.180853, 7.0], [1.7947, 3.108512, 8.792485], [1.7947, 5.180853, 10.58497]]}, "relaxed": {"symbols": ["Te", "Mo", "Te", "Te", "Mo", "Te", "Te", "W", "Te", "Te", "W", "Te"], "cell": [[7.086138, -5.8e-05, 0.0], [-3.543119, 6.136863, 0.0], [0.0, 0.0, 17.595592]], "positions": [[-0.000896, 2.045103, 7.0], [0.002971, 0.001715, 8.797796], [-0.000896, 2.045103, 10.595592], [-1.772456, 5.113535, 7.0], [-1.768588, 3.070147, 8.797796], [-1.772456, 5.113535, 10.595592], [3.544124, 2.046201, 7.002349], [-0.003405, 6.134897, 8.797796], [3.544124, 2.046201, 10.593243], [1.772564, 5.114632, 7.002349], [1.768154, 3.066465, 8.797796], [1.772564, 5.114632, 10.593243]]}}, "alignment": "type II, with electrons in Mo₀.₅W₀.₅Te₂ and holes in MoSTe, 1.15 eV apart", "barriers_from_first_into_second_eV": {"electron": -0.341, "hole": 0.137}, "stack": {"principal_strains": [[0.0076, 0.0076], [-0.0074, -0.0074]], "spacing_A": 3.945, "rigid_binding_meV_per_A2": 17.48, "rise_of_second_sheet_by_the_dipole_eV": 0.042, "before_relaxing": {"symbols": ["S", "Mo", "Te", "S", "Mo", "Te", "S", "Mo", "Te", "S", "Mo", "Te", "S", "Mo", "Te", "S", "Mo", "Te", "S", "Mo", "Te", "S", "Mo", "Te", "S", "Mo", "Te", "S", "Mo", "Te", "S", "Mo", "Te", "S", "Mo", "Te", "S", "Mo", "Te", "Te", "Mo", "Te", "Te", "Mo", "Te", "Te", "W", "Te", "Te", "W", "Te", "Te", "Mo", "Te", "Te", "Mo", "Te", "Te", "W", "Te", "Te", "W", "Te", "Te", "Mo", "Te", "Te", "Mo", "Te", "Te", "W", "Te", "Te", "W", "Te"], "cell": [[12.182861, 0.0, 0.0], [-6.09143, 10.550768, 0.0], [0.0, 0.0, 24.536313]], "positions": [[-1.405715, 8.386508, 7.0], [-2.811429, 9.73917, 8.468787], [-1.405715, 8.386508, 10.358721], [1.874286, 7.574911, 7.0], [0.468572, 8.927573, 8.468787], [1.874286, 7.574911, 10.358721], [5.154287, 6.763313, 7.0], [3.748573, 8.115975, 8.468787], [5.154287, 6.763313, 10.358721], [8.434288, 5.951715, 7.0], [7.028574, 7.304378, 8.468787], [8.434288, 5.951715, 10.358721], [-0.468572, 5.140118, 7.0], [-1.874286, 6.49278, 8.468787], [-0.468572, 5.140118, 10.358721], [2.811429, 4.32852, 7.0], [1.405715, 5.681183, 8.468787], [2.811429, 4.32852, 10.358721], [6.09143, 3.516923, 7.0], [4.685716, 4.869585, 8.468787], [6.09143, 3.516923, 10.358721], [9.371431, 2.705325, 7.0], [7.965717, 4.057988, 8.468787], [9.371431, 2.705325, 10.358721], [0.468571, 1.893728, 7.0], [-0.937143, 3.24639, 8.468787], [0.468571, 1.893728, 10.358721], [3.748572, 1.08213, 7.0], [2.342858, 2.434793, 8.468787], [3.748572, 1.08213, 10.358721], [7.028573, 0.270533, 7.0], [5.622859, 1.623195, 8.468787], [7.028573, 0.270533, 10.358721], [4.217144, 10.009703, 7.0], [8.90286, 0.811598, 8.468787], [4.217144, 10.009703, 10.358721], [-4.685716, 9.198106, 7.0], [0.0, 0.0, 8.468787], [-4.685716, 9.198106, 10.358721], [5.3872, 1.928462, 17.536313], [6.398025, 3.686923, 15.738517], [5.3872, 1.928462, 13.940721], [-0.70423, 8.962306, 17.536313], [6.398024, 0.17, 15.738517], [-0.70423, 8.962306, 13.940721], [2.339249, 3.686923, 17.533964], [-2.73187, 8.962307, 15.738517], [2.339249, 3.686923, 13.94307], [2.339249, 0.17, 17.533964], [3.359561, 1.928461, 15.738517], [2.339249, 0.17, 13.94307], [-0.70423, 5.445385, 17.536313], [0.306595, 7.203846, 15.738517], [-0.70423, 5.445385, 13.940721], [-0.70423, 1.928461, 17.536313], [0.306594, 3.686923, 15.738517], [-0.70423, 1.928461, 13.940721], [8.430679, 7.203845, 17.533964], [9.450991, 1.928461, 15.738517], [8.430679, 7.203845, 13.94307], [8.430679, 3.686923, 17.533964], [-2.731869, 5.445384, 15.738517], [8.430679, 3.686923, 13.94307], [5.3872, 8.962307, 17.536313], [12.489455, 0.17, 15.738517], [5.3872, 8.962307, 13.940721], [5.3872, 5.445384, 17.536313], [6.398025, 7.203845, 15.738517], [5.3872, 5.445384, 13.940721], [8.430679, 0.17, 17.533964], [3.359561, 5.445384, 15.738517], [8.430679, 0.17, 13.94307], [2.339249, 7.203846, 17.533964], [3.359561, 8.962307, 15.738517], [2.339249, 7.203846, 13.94307]]}, "relaxed": {"symbols": ["S", "Mo", "Te", "S", "Mo", "Te", "S", "Mo", "Te", "S", "Mo", "Te", "S", "Mo", "Te", "S", "Mo", "Te", "S", "Mo", "Te", "S", "Mo", "Te", "S", "Mo", "Te", "S", "Mo", "Te", "S", "Mo", "Te", "S", "Mo", "Te", "S", "Mo", "Te", "Te", "Mo", "Te", "Te", "Mo", "Te", "Te", "W", "Te", "Te", "W", "Te", "Te", "Mo", "Te", "Te", "Mo", "Te", "Te", "W", "Te", "Te", "W", "Te", "Te", "Mo", "Te", "Te", "Mo", "Te", "Te", "W", "Te", "Te", "W", "Te"], "cell": [[12.182861, 0.0, 0.0], [-6.09143, 10.550768, 0.0], [0.0, 0.0, 24.90431]], "positions": [[-1.405194, 8.384995, 7.000267], [-2.812063, 9.739135, 8.462404], [-1.408241, 8.384271, 10.341307], [1.87255, 7.575179, 7.000093], [0.467046, 8.927694, 8.460897], [1.871179, 7.576682, 10.338641], [5.154139, 6.763609, 7.000911], [3.74819, 8.116667, 8.461645], [5.15402, 6.765059, 10.344507], [8.435088, 5.952346, 7.000775], [7.028865, 7.304325, 8.462808], [8.435206, 5.947922, 10.344086], [-0.467662, 5.141437, 7.0], [-1.874395, 6.491928, 8.460448], [-0.466868, 5.137968, 10.337348], [2.81073, 4.329028, 7.000586], [1.405936, 5.681737, 8.459317], [2.814063, 4.332038, 10.340827], [6.091563, 3.516979, 7.001596], [4.686773, 4.870617, 8.461995], [6.09265, 3.5176, 10.348243], [9.37173, 2.705356, 7.001201], [7.96628, 4.057197, 8.462626], [9.372622, 2.702937, 10.345887], [0.468932, 1.894056, 7.000846], [-0.936329, 3.245336, 8.460931], [0.471552, 1.894168, 10.343105], [3.748691, 1.08173, 7.001159], [2.343682, 2.435331, 8.461772], [3.749328, 1.083602, 10.346335], [7.028582, 0.26949, 7.001074], [5.622585, 1.623664, 8.463019], [7.025338, 0.270853, 10.346218], [4.216664, 10.009508, 7.001044], [8.902356, 0.811074, 8.462737], [4.215504, 10.010544, 10.345349], [-4.685309, 9.197633, 7.000895], [0.000185, -0.000252, 8.462905], [-4.68579, 9.19754, 10.345324], [5.388114, 1.928159, 17.903651], [6.397194, 3.686506, 16.095743], [5.389394, 1.92764, 14.283648], [-0.70316, 8.962532, 17.904052], [6.398753, 0.170613, 16.095933], [-0.699463, 8.96517, 14.288799], [2.338323, 3.687104, 17.90158], [-2.731453, 8.962498, 16.095362], [2.336718, 3.684002, 14.292329], [2.338094, 0.169911, 17.901387], [3.359832, 1.927528, 16.095308], [2.338526, 0.170316, 14.288245], [-0.703261, 5.445486, 17.90431], [0.306819, 7.204503, 16.097058], [-0.705036, 5.447418, 14.292765], [-0.703198, 1.928177, 17.903749], [0.305355, 3.686601, 16.096648], [-0.70654, 1.929259, 14.287251], [-3.753257, 7.203686, 17.901445], [9.450202, 1.929454, 16.095342], [-3.753095, 7.205558, 14.289509], [8.429788, 3.687289, 17.901386], [-2.732826, 5.446266, 16.096167], [8.427149, 3.688767, 14.287616], [5.388334, 8.96261, 17.903889], [0.306014, 0.169865, 16.094787], [5.388816, 8.96146, 14.285804], [5.388098, 5.445556, 17.904021], [6.397276, 7.203589, 16.094987], [5.387969, 5.441856, 14.285729], [8.429696, 0.170029, 17.901437], [3.360282, 5.444116, 16.096338], [8.430958, 0.171136, 14.287856], [2.338293, 7.203638, 17.901676], [3.360495, 8.96238, 16.095683], [2.340682, 7.201538, 14.293946]]}}, "notes_on_the_results": {"warnings": ["One barrier is too near zero for this method to settle the type of alignment."]}, "run_times": ["r²SCAN+rVV10 relaxation of a free sheet in VASP, on 10×10 k-points (3 atoms): 472 s on 16 vCPUs (Intel Xeon).", "r²SCAN and HSE06 bands of a free sheet in VASP, on 18×18 k-points (3 atoms): 262 s on 16 vCPUs (Intel Xeon).", "r²SCAN bands of a free sheet with spin–orbit coupling in VASP, on 36×36 k-points (3 atoms): 470 s on 16 vCPUs (Intel Xeon).", "r²SCAN+rVV10 relaxation of a free sheet in VASP, on 5×5 k-points (12 atoms): 1,898 s on 16 vCPUs (Intel Xeon).", "r²SCAN and HSE06 bands of a free sheet in VASP, on 6×6 k-points (12 atoms): 557 s on 60 vCPUs (Intel Xeon).", "r²SCAN bands of a free sheet with spin–orbit coupling in VASP, on 6×6 k-points (12 atoms): 683 s on 60 vCPUs (Intel Xeon).", "r²SCAN+rVV10 search for the stack's spacing in VASP, on 2×2 k-points (75 atoms): 2,059 s on 60 vCPUs (AMD EPYC).", "r²SCAN+rVV10 relaxation of the stack in VASP, on 2×2 k-points (75 atoms): 1,196 s on 60 vCPUs (AMD EPYC).", "r²SCAN+rVV10 energy and dipole of the stack in VASP, on 2×2 k-points (75 atoms): 595 s on 60 vCPUs (Intel Xeon).", "r²SCAN+rVV10 energy and dipole of the stack's lower sheet in VASP, on 2×2 k-points (39 atoms): 406 s on 60 vCPUs (AMD EPYC).", "r²SCAN+rVV10 energy and dipole of the stack's upper sheet in VASP, on 2×2 k-points (36 atoms): 413 s on 60 vCPUs (AMD EPYC)."]}